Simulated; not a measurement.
{"material": "amorphous Si₆₁Al₃₀Zr₉ oxynitride with 51% N", "family": "silicate glasses and oxynitrides", "design": {"base": "Si", "second": "Al", "second_percent": 30, "third": "Zr", "third_percent": 9, "fourth": null, "fourth_percent": 0, "nitrogen": 51}, "nominal_atomic_percent": {"Al": 12.13, "N": 30.39, "O": 29.19, "Si": 24.66, "Zr": 3.64}, "method": "One cell of this glass, which learned potentials quenched from the melt and DFT then relaxed. One cell's values scatter about the glass's. Springs kept the hot anions from pairing. So fast a quench leaves more disorder than a real glass has, and the composition may really crystallise or unmix. VASP then calculated the cells in r²SCAN+rVV10 at one k-point, without spin. A cell counts as relaxed if no force is over 0.15 eV/Å. A learned potential proposes how the ions follow a strain or a field, and directions in which it slides are pinned. That can leave one cell's modulus a fifth too high. The moduli are Voigt's averages, an upper bound. Neighbours are counted within 1.32 times the cation's usual distance to its three nearest anions, and their means are over the cations. The mean bond length averages each kind of bond's median. The formation energy is from the elements' crystals and molecules, whose runs had their own cutoff and k-meshes, with no correction. The electrons' responses are plain r²SCAN's. The spectrum is of independent electrons on a finer mesh, with the empty bands raised by HSE06's shift. Tauc's line is fitted where α is 30,000 to 200,000 per cm, and no gap is given where it ends well below the cells' lowest transitions. The index is at 633 nm, from ε∞ in a finite field, with that spectrum's dispersion.", "check_against_measurements": {"summary": "Against measurements on dense films and bulk glasses of oxides and oxynitrides, this method's mean error, and its root-mean-square error in a change, were: density 1% low and 5% (45 cases); Young's modulus 18% low and 21% (29 cases); index 1% high and 3% (34 cases); dielectric constant κ 3% low and 37% (76 cases); Tauc gap 13% low and 23% (31 cases, and 1 with no value). Over amorphous materials of all sorts, they were 1% high and 2% for 50 bond lengths, and 1% high and 13% for 53 coordination numbers. No formation energy or thermal conductivity was compared.", "properties": {"density": {"bar": "met", "least_change_taken_as_resolved": "12%"}, "Young's modulus": {"bar": "missed, with an error in a change of 21% (23% among films), against a bar of 11% and 64% for predicting no change", "least_change_taken_as_resolved": "26%"}, "refractive index": {"bar": "missed, with an error in a change of 4.1% among films, against a bar of 3.5% and 19% for predicting no change", "least_change_taken_as_resolved": "7%"}, "dielectric constant κ": {"bar": "missed, with an error in a change of 37% (45% among films), against a bar of 15% and 90% for predicting no change", "least_change_taken_as_resolved": "57%"}, "Tauc gap": {"bar": "missed, with an error in a change of 23%, against a bar of 9% and 39% for predicting no change", "least_change_taken_as_resolved": "26%"}, "mean bond length": {"bar": "missed, with an error in a change of 2.7% among films, against a bar of 2% and 22% for predicting no change", "least_change_taken_as_resolved": "4%"}, "mean coordination number": {"bar": "missed, with an error in a change of 13% (15% among films), against a bar of 10% and 69% for predicting no change", "least_change_taken_as_resolved": "17%"}}}, "atoms_in_the_cell": {"Al": 12, "N": 30, "O": 29, "Si": 24, "Zr": 4}, "density_g_per_cm3": 3.268, "youngs_modulus_gpa": 175.762, "mean_coordination": 4.35, "mean_bond_length_angstrom": 1.823, "formation_energy_ev_per_atom": -2.071, "bulk_modulus_gpa": 130.61, "shear_modulus_gpa": 68.888, "failures": [], "structure_from_the_learned_potential": {"cubic_cell_side_angstrom": 10.461, "positions_angstrom": {"Al": [[4.862, 10.252, 6.478], [9.166, 6.978, 6.175], [4.993, 8.585, 8.495], [7.706, 4.057, 5.169], [10.11, 5.583, 3.821], [10.014, 9.833, 6.761], [6.583, 1.404, 0.1], [2.396, 0.043, 8.515], [7.638, 8.906, 7.935], [3.823, 7.593, 5.458], [6.038, 6.294, 6.315], [5.037, 5.77, 3.032]], "N": [[7.65, 6.021, 5.449], [9.544, 6.37, 8.071], [4.385, 8.417, 10.267], [9.427, 9.23, 8.656], [6.492, 0.433, 5.507], [7.853, 0.858, 9.365], [2.684, 5.996, 10.414], [1.239, 3.566, 0.268], [9.368, 3.475, 1.069], [10.375, 5.95, 0.326], [2.801, 1.827, 8.473], [3.967, 6.923, 2.188], [3.923, 3.58, 10.021], [0.304, 8.138, 6.596], [0.233, 5.789, 5.529], [2.214, 7.682, 4.27], [1.376, 2.652, 6.097], [2.059, 0.636, 4.307], [4.978, 4.015, 2.245], [6.156, 5.183, 7.818], [1.61, 4.341, 8.257], [5.857, 3.366, 5.647], [4.736, 1.415, 3.531], [4.77, 5.882, 4.902], [4.789, 0.827, 0.08], [5.65, 2.29, 8.335], [5.413, 5.808, 0.079], [3.393, 9.602, 2.275], [3.821, 4.025, 6.925], [8.298, 8.761, 6.175]], "O": [[2.673, 6.89, 6.619], [3.751, 1.165, 6.151], [2.565, 2.353, 2.235], [6.838, 5.805, 2.835], [3.717, 9.592, 7.767], [10.4, 1.285, 9.724], [4.218, 9.407, 4.916], [1.153, 7.888, 9.35], [9.566, 3.846, 8.999], [8.909, 4.28, 3.79], [1.458, 7.799, 1.587], [6.701, 7.612, 8.812], [7.848, 5.562, 10.047], [0.802, 4.764, 2.767], [8.394, 10.133, 3.63], [7.286, 2.563, 3.929], [5.176, 7.771, 6.746], [2.351, 10.182, 10.214], [3.31, 3.612, 4.238], [1.308, 0.074, 7.018], [10.053, 1.424, 2.794], [9.253, 10.058, 0.965], [6.173, 9.895, 7.841], [8.535, 3.408, 6.591], [9.179, 0.862, 6.649], [9.164, 7.024, 3.48], [6.509, 3.248, 0.345], [7.565, 1.38, 1.684], [6.779, 8.235, 4.056]], "Si": [[3.617, 0.006, 3.726], [3.749, 9.901, 0.536], [10.446, 7.833, 8.268], [8.831, 0.474, 2.293], [2.697, 7.979, 2.672], [5.15, 4.178, 0.531], [4.137, 6.88, 0.486], [6.512, 6.021, 9.257], [7.605, 6.818, 3.88], [9.337, 5.466, 9.498], [0.261, 4.534, 1.263], [4.239, 1.998, 9.364], [1.308, 6.965, 0.218], [4.285, 4.31, 5.344], [5.994, 1.82, 4.633], [2.416, 4.406, 9.814], [9.263, 0.068, 9.843], [7.479, 9.536, 4.858], [3.953, 2.822, 2.9], [2.486, 3.133, 7.422], [5.416, 3.693, 7.442], [10.269, 2.827, 10.175], [1.401, 7.135, 5.675], [2.137, 1.06, 5.952]], "Zr": [[0.016, 4.197, 6.966], [7.542, 1.557, 7.422], [7.651, 3.542, 2.166], [1.146, 2.31, 3.61]]}}, "structure_relaxed_by_dft": {"cubic_cell_side_angstrom": 10.452, "positions_angstrom": {"Al": [[4.859, 10.233, 6.465], [9.163, 6.966, 6.168], [4.999, 8.587, 8.491], [7.7, 4.046, 5.154], [10.118, 5.575, 3.82], [10.005, 9.822, 6.751], [6.577, 1.398, 0.121], [2.392, 0.047, 8.51], [7.641, 8.885, 7.928], [3.82, 7.59, 5.442], [6.038, 6.306, 6.309], [5.036, 5.773, 3.022]], "N": [[7.649, 6.012, 5.438], [9.542, 6.348, 8.066], [4.391, 8.42, 10.261], [9.408, 9.217, 8.652], [6.481, 0.426, 5.495], [7.847, 0.864, 9.377], [2.679, 5.997, 10.405], [1.245, 3.558, 0.268], [9.371, 3.461, 1.08], [10.368, 5.944, 0.331], [2.798, 1.83, 8.46], [3.965, 6.928, 2.184], [3.923, 3.59, 10.0], [0.3, 8.127, 6.596], [0.233, 5.789, 5.531], [2.216, 7.677, 4.267], [1.372, 2.651, 6.094], [2.049, 0.635, 4.302], [4.952, 4.025, 2.24], [6.145, 5.185, 7.806], [1.596, 4.352, 8.245], [5.847, 3.378, 5.625], [4.728, 1.419, 3.522], [4.767, 5.889, 4.893], [4.782, 0.837, 0.078], [5.642, 2.288, 8.313], [5.411, 5.81, 0.082], [3.4, 9.599, 2.273], [3.812, 4.019, 6.908], [8.287, 8.75, 6.167]], "O": [[2.68, 6.886, 6.617], [3.758, 1.157, 6.138], [2.553, 2.347, 2.223], [6.837, 5.786, 2.828], [3.725, 9.598, 7.77], [10.399, 1.267, 9.725], [4.211, 9.395, 4.906], [1.147, 7.883, 9.338], [9.561, 3.823, 8.994], [8.91, 4.275, 3.784], [1.469, 7.804, 1.578], [6.694, 7.605, 8.803], [7.84, 5.533, 10.037], [0.819, 4.755, 2.771], [8.379, 10.111, 3.628], [7.281, 2.559, 3.924], [5.172, 7.782, 6.734], [2.345, 10.178, 10.207], [3.296, 3.62, 4.227], [1.308, 0.073, 7.017], [10.038, 1.423, 2.805], [9.241, 10.031, 0.974], [6.192, 9.899, 7.829], [8.515, 3.395, 6.581], [9.163, 0.854, 6.658], [9.165, 7.012, 3.47], [6.501, 3.239, 0.351], [7.559, 1.377, 1.693], [6.765, 8.216, 4.048]], "Si": [[3.605, 0.017, 3.725], [3.746, 9.903, 0.537], [10.428, 7.822, 8.262], [8.826, 0.465, 2.301], [2.7, 7.983, 2.671], [5.144, 4.179, 0.531], [4.13, 6.881, 0.482], [6.506, 6.011, 9.248], [7.607, 6.808, 3.869], [9.334, 5.449, 9.495], [0.275, 4.525, 1.265], [4.233, 2.005, 9.352], [1.302, 6.963, 0.217], [4.273, 4.318, 5.333], [5.985, 1.815, 4.628], [2.41, 4.408, 9.797], [9.25, 0.058, 9.843], [7.463, 9.521, 4.856], [3.943, 2.82, 2.89], [2.47, 3.145, 7.419], [5.407, 3.694, 7.425], [10.266, 2.809, 10.179], [1.401, 7.128, 5.677], [2.139, 1.06, 5.945]], "Zr": [[10.447, 4.184, 6.964], [7.518, 1.536, 7.439], [7.656, 3.538, 2.166], [1.147, 2.326, 3.603]]}}, "run_times": ["melt and quench on the learned potential PET-MAD-S 1.6 (with VASP's single points, to correct its pressure), 6 runs (99 atoms): 3,667 to 6,708 s each on 4 vCPUs (AMD EPYC, Intel Xeon).", "r²SCAN+rVV10 relaxation in VASP, 6 runs (99 atoms): 121 to 372 s each on 16 vCPUs (AMD EPYC, Intel Xeon).", "r²SCAN response to a field in VASP, 4 runs (99 atoms): 757 to 1,516 s each on 16 vCPUs (AMD EPYC, Intel Xeon).", "r²SCAN+rVV10 force constants in VASP, 4 runs (99 atoms): 246 to 563 s each on 16 vCPUs (AMD EPYC).", "r²SCAN+rVV10 elastic constants in VASP, 6 runs (99 atoms): 416 to 1,163 s each on 16 vCPUs (AMD EPYC, Intel Xeon).", "HSE06 levels in VASP, 4 runs (99 atoms): 97 to 209 s each on 16 vCPUs (AMD EPYC, Intel Xeon).", "r²SCAN optical spectrum in VASP, 4 runs (99 atoms): 488 to 549 s each on 16 vCPUs (AMD EPYC)."]}